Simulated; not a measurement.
{"material": "amorphous SiO₂/largely crystalline HfO₂ with an oxide layer of 75% Ba and 25% Mg", "family": "dipole layers between amorphous silica and largely crystalline hafnia", "design": {"dopant": "Ba", "codopant": "Mg", "share": 25}, "added_cations_1e14_per_cm2": {"Ba": 5.44, "Mg": 1.81}, "method": "Learned potentials made this structure. NEP89 quenched the two films, and PET-MAD relaxed them, and then, with every mass set to 25 u, melted the middle of the stack at 5000 K, held it at 3200 K for 4.5 ps, cooled it to 1400 K in 9 ps and then to 100 K, and relaxed it. r²SCAN at 500 eV (PAW, Γ point, dipole correction) then relaxed it for up to 12 steps, towards 0.12 eV/Å. Atoms tagged 0 stayed where the potentials put them, and those tagged 2 moved as one body. The undoped stacks' and crystalline oxides' values were calculated beforehand in the DFT code, with the same PAW files. A threshold shift is the vacuum step of a blank, which is the same stack with a layer of HfO₂, less this stack's.", "check_against_measurements": "This method missed its check: for six elements, differences between mean shifts were 0.32 V off, where 0.25 was allowed and predicting no change gives 0.44. That supports a large change's direction, and not its size. The other quantities are unchecked. No measured shift was compared for Ba.", "limits": "There is no silicon channel, gate metal or fixed charge, and the layer was put at the interface by hand. The potentials have no explicit long-range electrostatics. PET-MAD's energies favour large dipoles more than r²SCAN's do, so it probably exaggerates differences between layers. The slab's free faces can set its gap. The melt's height is fixed by an assumed volume for each oxide, which the added thickness mostly repeats.", "note": "This is one small glass. Its step scatters from glass to glass by 0.6 to 1.2 V, depending on the layer, so only the mean of many is a prediction. A state's shares are as the DFT code divides it among the atoms, and another division would give other shares.", "zero_of_the_shifts": "The blank only adds HfO₂ to HfO₂, which should shift nothing, yet its vacuum step lies 0.26 ± 0.05 V from that of the stack with no layer, for an unknown cause. So the zero of these shifts is unsure by about that much, and those from the blank were mostly more negative than the measured ones.", "threshold_shift_of_all_cells_V": {"mean": -1.314, "standard_error": 0.082, "cells": 126, "mean_from_the_stack_with_no_layer": -1.048}, "r2SCAN": {"vacuum_step_hafnia_less_silica_eV": 1.564, "slab_gap_eV": 2.622, "highest_filled_state_shares": {"Si": 0.0, "O": 0.95, "Hf": 0.05, "Ba": 0.0, "Mg": 0.0}, "lowest_empty_state_shares": {"Si": 0.32, "O": 0.66, "Hf": 0.0, "Ba": 0.02, "Mg": 0.0}, "threshold_shift_V": -2.812, "largest_force_left_eV_per_angstrom": 0.111, "dopants": {"Ba": {"effective_coordination_number": 4.71, "oxygen_bond_angstrom": 2.638, "share_of_its_oxygens_on_Si": 0.52, "share_of_its_oxygens_on_Hf": 0.48}, "Mg": {"effective_coordination_number": 4.46, "oxygen_bond_angstrom": 2.022, "share_of_its_oxygens_on_Si": 0.33, "share_of_its_oxygens_on_Hf": 0.67}}, "Si_O_Si_bridges": 44, "oxygens_on_one_Si": 8, "O_O_bonds": 0}, "structure_from_the_learned_potentials": {"cell_angstrom": [10.5, 10.5, 29.0], "elements": "Si O O O O O O Si O Si O O Si O Si Si O O O O O O O Si O Si Si Si O Si O O Si O Si O O O Si Si O O O O O O Si Si O O O O O O Si Si O O O O O Si Si O O O O Si O Si O Si Hf O O Hf O O Hf Hf Hf O O Hf O O Hf O O O O O O Hf Hf O O Hf O O O O O O O O Hf O O Hf O O Hf Hf O O Hf O O O O O O Hf O Hf O O O Hf O O O Hf Hf Hf Hf O O O O O Hf Hf Ba Ba O O Ba O O Ba Mg O Ba O Mg O Ba O", "tags": "1110101010101110100110010101011000111110100101100001110011010011010000012111122211122211212122121112111211122212212212112221211112122121212122221111111111111111", "positions_angstrom": [[8.174, 3.528, 11.51], [2.881, 10.184, 11.042], [9.553, 6.482, 14.044], [4.388, 4.452, 6.004], [2.005, 5.844, 13.608], [7.135, 4.186, 5.937], [0.95, 4.362, 11.512], [8.097, 5.47, 6.312], [6.974, 2.714, 12.246], [2.338, 1.19, 5.748], [6.416, 1.07, 9.753], [5.652, 2.505, 7.381], [5.671, 7.456, 9.596], [7.096, 6.62, 9.752], [5.565, 6.53, 14.22], [0.326, 8.301, 8.373], [8.309, 9.994, 10.827], [5.387, 7.601, 7.982], [7.51, 8.94, 6.915], [6.217, 0.158, 12.185], [2.203, 7.75, 11.846], [2.685, 3.723, 7.716], [7.8, 0.941, 7.506], [0.588, 2.916, 10.953], [9.202, 10.196, 5.36], [5.797, 1.642, 12.698], [0.176, 9.542, 5.691], [8.425, 6.445, 12.914], [9.549, 5.746, 5.612], [3.086, 1.291, 11.064], [4.475, 6.724, 10.285], [5.148, 8.707, 5.72], [6.307, 1.23, 8.153], [0.181, 9.492, 7.305], [1.779, 9.002, 10.942], [6.881, 6.665, 13.196], [9.568, 8.21, 9.355], [2.21, 8.327, 14.532], [7.337, 5.206, 9.035], [5.132, 10.328, 5.976], [9.518, 2.595, 11.297], [1.743, 5.409, 5.776], [5.978, 4.854, 8.218], [8.897, 7.544, 11.788], [0.517, 6.892, 7.583], [3.352, 1.848, 9.545], [2.69, 7.29, 13.401], [0.481, 6.482, 6.009], [0.49, 7.967, 5.223], [2.345, 2.781, 5.291], [3.814, 0.568, 5.431], [5.97, 8.956, 10.167], [1.64, 8.462, 9.37], [8.656, 4.854, 12.35], [2.765, 4.144, 6.146], [6.256, 7.944, 6.651], [7.678, 4.01, 10.053], [4.31, 7.214, 13.347], [8.501, 5.274, 7.888], [4.32, 1.889, 11.923], [6.557, 0.323, 5.313], [7.849, 10.387, 6.244], [6.72, 10.249, 10.703], [0.264, 9.441, 11.372], [1.267, 0.123, 5.119], [0.941, 2.763, 9.338], [5.297, 0.058, 7.602], [2.272, 2.344, 8.462], [1.971, 1.234, 7.332], [5.749, 4.013, 6.827], [7.004, 6.656, 6.032], [9.341, 8.768, 10.869], [10.066, 2.249, 23.446], [4.732, 0.626, 19.731], [7.251, 4.016, 20.239], [0.633, 5.784, 19.782], [9.692, 8.995, 17.986], [3.668, 3.998, 23.873], [2.225, 7.497, 22.351], [4.816, 5.746, 23.439], [3.363, 4.014, 18.389], [8.932, 0.745, 16.33], [4.445, 5.818, 18.199], [10.064, 5.748, 23.455], [6.066, 5.747, 21.854], [6.108, 0.496, 23.82], [0.748, 2.256, 19.708], [4.737, 3.995, 20.022], [8.916, 7.5, 23.881], [2.553, 3.99, 16.462], [8.919, 0.505, 23.881], [1.872, 0.448, 20.257], [8.917, 3.997, 23.876], [4.814, 9.244, 23.445], [0.57, 9.27, 19.662], [0.815, 9.242, 21.869], [7.536, 2.32, 18.274], [8.636, 4.065, 18.731], [9.979, 4.032, 20.17], [0.859, 4.0, 23.819], [4.413, 9.176, 18.088], [9.748, 5.792, 18.156], [2.013, 4.01, 20.093], [3.343, 9.245, 22.057], [9.941, 7.507, 20.028], [5.796, 7.467, 15.479], [3.309, 7.532, 18.707], [8.595, 2.25, 22.057], [0.859, 0.498, 23.819], [7.481, 7.499, 22.348], [0.341, 3.79, 14.857], [3.667, 7.496, 23.872], [10.066, 9.248, 23.456], [5.824, 5.725, 19.741], [8.594, 9.251, 22.07], [3.34, 5.747, 22.056], [8.476, 0.321, 18.149], [0.822, 2.247, 21.864], [2.163, 2.093, 18.245], [7.223, 0.466, 20.141], [0.814, 5.751, 21.867], [3.346, 2.246, 22.062], [6.108, 4.003, 23.82], [5.902, 2.278, 19.646], [3.668, 0.495, 23.876], [5.81, 9.376, 19.692], [9.998, 0.598, 19.463], [1.73, 1.15, 15.401], [1.964, 5.935, 18.28], [7.482, 0.5, 22.353], [1.977, 7.516, 20.269], [8.593, 5.75, 22.066], [6.107, 7.493, 23.815], [8.465, 7.46, 18.625], [7.479, 4.0, 22.347], [1.029, 2.675, 16.361], [4.814, 2.247, 23.452], [4.882, 2.743, 17.853], [6.068, 2.253, 21.869], [7.246, 7.474, 20.204], [0.858, 7.499, 23.829], [6.068, 9.243, 21.862], [2.23, 3.996, 22.347], [2.231, 0.496, 22.348], [3.196, 3.535, 13.968], [6.52, 3.313, 15.954], [5.468, 1.699, 14.241], [5.276, 4.962, 14.454], [4.606, 9.555, 15.466], [7.184, 9.175, 18.172], [1.675, 1.874, 11.648], [0.062, 9.904, 15.014], [3.105, 0.301, 18.677], [7.278, 5.657, 18.247], [2.434, 5.763, 9.818], [1.911, 9.094, 18.207], [0.203, 4.954, 13.287], [4.75, 7.542, 20.088], [0.855, 6.23, 16.034], [10.19, 2.91, 17.914]]}, "structure_after_r2SCAN": {"cell_angstrom": [10.5, 10.5, 29.0], "elements": "Si O O O O O O Si O Si O O Si O Si Si O O O O O O O Si O Si Si Si O Si O O Si O Si O O O Si Si O O O O O O Si Si O O O O O O Si Si O O O O O Si Si O O O O Si O Si O Si Hf O O Hf O O Hf Hf Hf O O Hf O O Hf O O O O O O Hf Hf O O Hf O O O O O O O O Hf O O Hf O O Hf Hf O O Hf O O O O O O Hf O Hf O O O Hf O O O Hf Hf Hf Hf O O O O O Hf Hf Ba Ba O O Ba O O Ba Mg O Ba O Mg O Ba O", "tags": "1110101010101110100110010101011000111110100101100001110011010011010000012111122211122211212122121112111211122212212212112221211112122121212122221111111111111111", "positions_angstrom": [[8.177, 3.533, 11.497], [2.868, 10.279, 10.988], [9.596, 6.41, 14.05], [4.388, 4.452, 6.004], [2.086, 5.938, 13.486], [7.135, 4.186, 5.937], [0.847, 4.424, 11.415], [8.097, 5.47, 6.312], [6.97, 2.708, 12.196], [2.338, 1.19, 5.748], [6.422, 1.037, 9.744], [5.652, 2.505, 7.381], [5.662, 7.438, 9.603], [7.105, 6.633, 9.734], [5.687, 6.742, 14.208], [0.326, 8.301, 8.373], [8.258, 9.908, 10.841], [5.387, 7.601, 7.982], [7.51, 8.94, 6.915], [6.18, 0.166, 12.184], [2.287, 7.855, 11.792], [2.685, 3.723, 7.716], [7.8, 0.941, 7.506], [0.56, 2.94, 10.928], [9.202, 10.196, 5.36], [5.806, 1.662, 12.699], [0.176, 9.542, 5.691], [8.494, 6.448, 12.908], [9.549, 5.746, 5.612], [3.086, 1.378, 11.079], [4.499, 6.637, 10.261], [5.148, 8.707, 5.72], [6.307, 1.23, 8.153], [0.181, 9.492, 7.305], [1.79, 9.076, 10.903], [6.983, 6.85, 13.151], [9.558, 8.22, 9.327], [2.354, 8.425, 14.476], [7.338, 5.208, 9.038], [5.132, 10.328, 5.976], [9.504, 2.58, 11.278], [1.743, 5.409, 5.776], [5.978, 4.854, 8.218], [9.071, 7.462, 11.741], [0.517, 6.892, 7.583], [3.374, 1.92, 9.551], [2.798, 7.377, 13.34], [0.481, 6.482, 6.009], [0.49, 7.967, 5.223], [2.345, 2.781, 5.291], [3.814, 0.568, 5.431], [5.899, 8.946, 10.172], [1.651, 8.494, 9.336], [8.603, 4.85, 12.341], [2.765, 4.144, 6.146], [6.256, 7.944, 6.651], [7.686, 4.002, 10.028], [4.399, 7.19, 13.23], [8.501, 5.274, 7.888], [4.322, 1.935, 11.952], [6.557, 0.323, 5.313], [7.849, 10.387, 6.244], [6.683, 10.218, 10.717], [0.269, 9.498, 11.286], [1.267, 0.123, 5.119], [0.92, 2.721, 9.314], [5.297, 0.058, 7.602], [2.272, 2.344, 8.462], [1.971, 1.234, 7.332], [5.749, 4.013, 6.827], [7.004, 6.656, 6.032], [9.364, 8.751, 10.863], [10.284, 2.832, 23.465], [4.957, 1.199, 19.745], [7.451, 4.59, 20.251], [0.862, 6.354, 19.796], [9.902, 9.592, 18.054], [3.886, 4.581, 23.892], [2.444, 8.08, 22.37], [5.035, 6.329, 23.458], [3.596, 4.573, 18.391], [9.216, 1.325, 16.429], [4.652, 6.381, 18.222], [10.283, 6.332, 23.474], [6.284, 6.33, 21.873], [6.326, 1.079, 23.839], [0.978, 2.839, 19.766], [4.935, 4.547, 20.018], [9.135, 8.083, 23.9], [2.675, 4.438, 16.476], [9.138, 1.088, 23.9], [2.101, 0.999, 20.267], [9.136, 4.58, 23.895], [5.033, 9.827, 23.464], [0.807, 9.838, 19.708], [1.034, 9.825, 21.888], [7.777, 2.884, 18.306], [8.85, 4.648, 18.781], [10.191, 4.617, 20.208], [1.078, 4.583, 23.838], [4.612, 9.737, 18.1], [9.965, 6.363, 18.18], [2.232, 4.599, 20.088], [3.562, 9.828, 22.076], [10.158, 8.075, 20.061], [5.83, 7.841, 15.337], [3.517, 8.085, 18.711], [8.814, 2.833, 22.076], [1.078, 1.082, 23.838], [7.7, 8.082, 22.367], [0.585, 3.904, 14.833], [3.886, 8.08, 23.891], [10.285, 9.831, 23.476], [6.031, 6.296, 19.766], [8.813, 9.834, 22.089], [3.558, 6.33, 22.075], [8.68, 0.894, 18.265], [1.041, 2.831, 21.883], [2.402, 2.637, 18.309], [7.446, 1.039, 20.145], [1.032, 6.334, 21.887], [3.565, 2.829, 22.082], [6.327, 4.586, 23.839], [6.114, 2.852, 19.661], [3.887, 1.078, 23.895], [6.017, 9.937, 19.723], [10.227, 1.179, 19.522], [2.131, 1.426, 15.659], [2.171, 6.501, 18.254], [7.701, 1.083, 22.372], [2.19, 8.105, 20.259], [8.812, 6.333, 22.086], [6.326, 8.076, 23.834], [8.672, 8.025, 18.69], [7.698, 4.583, 22.367], [1.245, 2.984, 16.463], [5.033, 2.83, 23.471], [5.134, 3.308, 17.825], [6.287, 2.836, 21.888], [7.44, 8.067, 20.233], [1.077, 8.082, 23.848], [6.287, 9.826, 21.882], [2.448, 4.58, 22.366], [2.45, 1.079, 22.368], [3.469, 3.767, 14.146], [6.937, 3.382, 15.886], [5.557, 1.77, 14.252], [5.548, 5.178, 14.598], [4.603, 9.91, 15.493], [7.396, 9.743, 18.201], [1.685, 1.972, 11.652], [0.465, 10.118, 15.705], [3.336, 0.86, 18.687], [7.501, 6.259, 18.307], [2.375, 5.804, 9.886], [2.081, 9.658, 18.158], [0.336, 5.009, 13.281], [4.948, 8.113, 20.091], [0.992, 6.402, 16.014], [10.434, 3.499, 17.957]]}, "run_times": ["melt and quench of 2 cells with the learned potential PET-MAD, 64 runs (160 atoms): 1,938 to 5,224 s each on 4 vCPUs (AMD EPYC, Intel Xeon).", "r²SCAN relaxation, 127 runs (160 atoms): 118 to 1,087 s each on 16 vCPUs (AMD EPYC, Intel Xeon).", "HSE06 single point, 4 runs (160 atoms): 480 to 941 s each on 16 vCPUs (AMD EPYC, Intel Xeon)."]}